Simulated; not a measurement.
{"formula": "Ag3Cu3P2S8", "space_group": "P1", "property": "point defect", "of": {"defect": "S vacancy", "site": ["S", "1a", 0.4005, 0.5022, 0.7772]}, "method": {"name": "r²SCAN supercell at one k-point, searched from several starting structures in PBEsol, corrected for its size, and set against HSE06's band edges", "program": "VASP 6.6.1, with our DFT code for the band edges and the permittivity, and pydefect 0.10.1 for the correction", "known_error": "Seven anion vacancies' levels were 0.6 eV from measured ones on average; formation energies were 0.5 eV off for Schottky and Frenkel pairs, nearly all in halides, and a like calculation of neutral oxygen vacancies was 0.8 eV off."}, "notes": ["Only the nearest neighbours are listed, so longer bonds may be left out.", "The remaining notes are on the crystal's structure and ground state.", "r²SCAN puts Cu's and Ag's filled d levels too high, so such a compound's gap is typically 0.6 to 1.1 eV too narrow, and can close."], "caution": "Some of these results are doubtful; see the notes after them.", "structure": {"cell": {"a": 6.261, "b": 6.365, "c": 7.705, "alpha": 89.59, "beta": 89.63, "gamma": 89.48}, "sites": [["Ag", "1a", 0, 0, 0], ["Ag", "1a", 0.0079, 0.474, 0.7398], ["Ag", "1a", 0.4834, 0.2983, 0.4914], ["Cu", "1a", 0.0023, 0.4863, 0.2464], ["Cu", "1a", 0.4877, 0.8577, 0.7512], ["Cu", "1a", 0.494, 0.8416, 0.2468], ["P", "1a", 0.4944, 0.3482, 0.0019], ["P", "1a", 0.9805, 0.974, 0.4919], ["S", "1a", 0.313, 0.9351, 0.4967], ["S", "1a", 0.3624, 0.5026, 0.2161], ["S", "1a", 0.4001, 0.0326, 1.0012], ["S", "1a", 0.4005, 0.5022, 0.7772], ["S", "1a", 0.821, 0.363, 0.0141], ["S", "1a", 0.8521, 0.8471, 0.7159], ["S", "1a", 0.859, 0.8161, 0.278], ["S", "1a", 0.8894, 0.2846, 0.4752]], "relaxed_in": "r²SCAN", "starting_structure": "a calculated one from the Materials Project"}, "values": {"host_band_gap_eV": 2.33, "stable_charges": [0], "further_charges_may_be_stable": true, "transition_levels": [], "formation_energy_with_fermi_level_at_valence_band_top_eV": {"0": 0.74}, "formation_energy_with_fermi_level_in_mid_gap_eV": 0.74, "growth_for_these_energies": {"favours_the_defect": "most", "chemical_potentials_from_elements_at_0_K_eV": {"S": -0.5}, "in_equilibrium_with": ["the phases into which the crystal would decompose, in its place", "elemental Ag", "solid Ag₃PS₄ from the Materials Project", "solid AgCu₂PS₄ from the Materials Project", "solid Cu₂P₇ from the Materials Project"]}, "opposite_growth": {"chemical_potentials_from_elements_at_0_K_eV": {"S": 0.0}, "in_equilibrium_with": ["the phases into which the crystal would decompose, in its place", "elemental S"], "adds_to_formation_energy_eV": 0.5}}, "ground_state": {"method": "r²SCAN", "program": "our DFT code", "energy_above_hull_meV_per_atom": 6, "magnetic_order": "none"}, "notes_on_the_results": {"notes": ["Charges from +2 to 0 were calculated, in a supercell of 64 atoms whose images lie 11.8 Å apart. There, at one mean-value k-point, away from Γ, VASP relaxed nine defect structures with PBEsol, and then, with r²SCAN, the best at each charge that the defect held. A relaxation stops, often at its first step in the second functional, once it is predicted to gain under 4 meV more in the first or 8 meV in the second, and that gain is counted. One that runs out of steps may have up to 50 meV left. The size correction (after Kumagai and Oba) uses a static permittivity of 9.3 to 9.9 by axis. Of three sites it is on the one that is lowest at a charge of +2, by 0.13 and 0.21 eV in PBEsol. Its other charges were started only there, and on another site its levels may differ. Of the eight sites that S has, only three were calculated.", "Aligned by the mean electrostatic potential, HSE06's valence-band top lies 0.65 eV below r²SCAN's, and its conduction-band bottom 0.22 eV above r²SCAN's, whose gap is 1.47 eV with the supercell's settings. Unless it is said below, a deep level stays put while those edges move, so its depth changes by that edge's shift.", "The defect seems to be neutral at every Fermi level, with no level in the gap.", "At a charge of 0, one Ag atom nearby moves 1.4 Å towards the site, and then has 1 P at 2.48 Å, 1 S at 2.55 Å and 2 Ag at 3.08 to 3.24 Å.", "These energies put the crystal 6 meV per atom above its competing phases of other formulas, which is within the functional's error, so it is taken as level with them, which narrows the chemical potentials' range or fixes them.", "No run was made at a negative charge, since the search stops where PBEsol shows no level of the defect's own for more electrons, so such a state isn't ruled out.", "A separate search, for the crystal's doping limits, found this defect lower, with a formation energy at the valence-band top of 4.84 eV at a charge of −2, though perhaps on another site. So a stable charge or a level may be missing or wrong here."]}, "run_times": {"this_property": ["Our DFT code, r²SCAN single point (16 atoms, 36 k-points): 21 s on 4 vCPUs (AMD EPYC).", "Our DFT code, HSE06 single point with band energies (16 atoms, 54 k-points, bands at 4 k-points): 3.0 min on 32 vCPUs (AMD EPYC).", "Our DFT code, r²SCAN single point with band energies (16 atoms, 64 k-points, bands at 4 k-points): 13 s on 16 vCPUs (AMD EPYC).", "Our DFT code, r²SCAN DFPT Γ-point phonons, permittivity and Born charges with their ground state (16 atoms, 54 k-points, further k-points of its own for the field's response): 3.4 min on 16 vCPUs (AMD EPYC).", "pydefect, finite-size charge corrections, 6 runs: 2 to 3 s each on 4 vCPUs, summing to 15 s.", "Its runs, timed or not, include those on the perfect crystal, and any on an element, but not those behind its hull of competing phases."]}}